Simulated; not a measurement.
{"formula": "MgCoRuSn", "space_group": "F-43m", "property": "relaxed structure and formation energy", "method": {"name": "r²SCAN", "program": "dft", "known_error": "On magnetic metals in our tests, it missed measured formation enthalpies by 0.08 eV per atom and volumes by 2% on average. Its competing phases and elements may have used any of our builds. Put on one zero, their energies agreed within 0.13 meV per atom in nine of ten, but about one magnetic run in fifty ended in another state."}, "notes": ["A learned potential took the relaxation's first steps, and DFT finished it. No distortion of lower symmetry was looked for, except any that an order of spins or orbitals brings, so the crystal may be unstable against one.", "The values with spin–orbit coupling rest on a further run, with no atom moved and the spins started along c. All the others leave it out.", "The hull is built from a list of measured and predicted phases of these elements, in the same method. Most of those were relaxed by a learned potential and then loosely by DFT, which in a few left the potential's cell as it was.", "In our tests the cohesive energies of 22 transition metals missed by 0.4 eV per atom on average, and a compound carries its elements' errors in proportion.", "The states at the Fermi level are averaged over about 0.1 eV.", "Our list of phases has no other structure of this formula, so none was compared.", "r²SCAN puts the magnetic metals Cr, Fe and Co too low in energy beside many of their compounds, so one that has been made can seem unstable, most of all where that element is among its competing phases. In our tests, the formation energies of CoSb, Co₂P, Zr₂Co, HfCo₂, FeGe, FeSi and Cr₃Si lay about 0.1 to 0.2 eV per atom above measured ones, but those of Pt's alloys with Cr or Fe (CrPt₃, FePt, FePt₃ and Fe₃Pt) lay about as far below. r²SCAN puts grey tin, the reference for Sn, about 0.1 eV per atom too far below white tin, the metal (against the real difference in Mehl et al., arXiv:2010.07168). So a metal's formation energy can be about 0.1 eV too high for each Sn atom, as our fit to measured intermetallics also finds, with a wide scatter. That changes its energy above the hull only where elemental Sn is a competing phase.", "r²SCAN can give a metal moments that are too large, or that the real one lacks, and can choose the wrong order."], "values": {"formation_energy_eV_per_atom": -0.068, "energy_above_hull_meV_per_atom": 94, "cohesive_energy_eV_per_atom": 4.07, "band_gap_eV": 0.0, "states_at_fermi_level_per_eV_per_atom": 0.29, "unenhanced_sommerfeld_coefficient_mJ_per_K2_per_mol_of_atoms": 0.68, "density_g_per_cm3": 8.36, "volume_Å3_per_atom": 15.04, "magnetic_order": "antiferromagnetic", "kind_of_order_is_decided_in_this_method": true, "net_moment_μB_per_formula_unit": 0.0, "formation_energy_with_spin_orbit_eV_per_atom": -0.066, "band_gap_with_spin_orbit_eV": 0.0, "states_at_fermi_level_with_spin_orbit_per_eV_per_atom": 0.29, "dimensions_of_bonding": 3, "is_polar": false, "nearest_neighbours_Å": {"Co–Sn": 2.69, "Mg–Ru": 2.69}, "neighbours": {"Mg": "4 Ru at 2.69 Å, 4 Co at 2.69 Å and 6 Sn at 3.11 Å", "Co": "4 Sn at 2.69 Å, 4 Mg at 2.69 Å and 6 Ru at 3.11 Å", "Ru": "4 Mg at 2.69 Å, 4 Sn at 2.69 Å and 6 Co at 3.11 Å", "Sn": "4 Co at 2.69 Å, 4 Ru at 2.69 Å and 6 Mg at 3.11 Å"}, "lowest_mixture_of_other_formulas": [{"formula": "MgRuSn", "space_group": "P4/nmm", "share_of_atoms": 0.75, "formation_energy_eV_per_atom": -0.215, "structure_is_from": "OQMD"}, {"formula": "Co", "share_of_atoms": 0.25}], "energy_above_that_mixture_meV_per_atom": 94}, "structure": {"cell": {"a": 6.22}, "sites": [["Mg", "4a", 0, 0, 0], ["Co", "4c", 0.25, 0.25, 0.25], ["Ru", "4d", 0.75, 0.75, 0.75], ["Sn", "4b", 0.5, 0.5, 0.5]], "relaxed_in": "r²SCAN", "before_relaxation": {"source": "a calculated one from the Open Quantum Materials Database", "space_group": "F-43m", "cell": {"a": 6.231}, "sites": [["Mg", "4a", 0, 0, 0], ["Co", "4c", 0.25, 0.25, 0.25], ["Ru", "4d", 0.75, 0.75, 0.75], ["Sn", "4b", 0.5, 0.5, 0.5]]}}, "notes_on_the_results": {"notes": ["The formation energy is relative to hcp Mg, ferromagnetic fcc Co (lower in r²SCAN than its usual form), hcp Ru and grey Sn.", "Its electrons could fill whole bands, but these overlap the next by at least 1.59 eV."]}, "run_times": {"relaxation_and_ground_state": ["The learned potential PET-OMat, first guess at the structure, which DFT may not use (4 atoms): 9 s on 4 vCPUs (Intel Xeon).", "r²SCAN single point, 7 runs: from 6 s (4 atoms, 9×9×9 k-mesh, light settings) to 24 s (8 atoms, 512 k-points, spin-polarised, light settings) on 4 vCPUs (AMD EPYC), summing to 82 s.", "r²SCAN single point (8 atoms, 864 k-points, spin-polarised): 12 s on 16 vCPUs (AMD EPYC).", "r²SCAN relaxation, 4 runs (4 atoms, 9×9×9 k-mesh, spin-polarised): from 22 s (6 steps) to 32 s (11 steps) on 4 vCPUs (AMD EPYC), summing to 98 s.", "r²SCAN relaxation, 3 runs (spin-polarised, 5 steps): from 11 s (8 atoms, 392 k-points) to 18 s (4 atoms, 15×15×15 k-mesh) on 16 vCPUs (AMD EPYC), summing to 47 s.", "r²SCAN single point (8 atoms, 512 k-points, spin-polarised, light settings): 3.4 min on 4 vCPUs (AMD EPYC).", "r²SCAN single point with band energies (8 atoms, 864 k-points, bands at 180 k-points, spin-polarised): 20 s on 16 vCPUs (AMD EPYC).", "r²SCAN single point with density of states (8 atoms, 196 k-points, 1,568-point k-mesh for the density of states, spin-polarised): 15 s on 16 vCPUs (AMD EPYC).", "r²SCAN+SOC single point with density of states (8 atoms, 196 k-points, 1,568-point k-mesh for the density of states): 60 s on 16 vCPUs (AMD EPYC).", "Together these used 67 vCPU-minutes."]}}